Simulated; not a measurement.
{"formula": "NiSnOS", "space_group": "P-1", "property": "Mössbauer parameters", "of": {"nucleus": "119Sn"}, "method": {"name": "r²SCAN", "program": "dft", "known_error": "In our tests its isomer shifts missed 27 measured ones by 0.12 mm/s on average, and its splittings were typically a quarter off, and too large for tin(II)."}, "notes": ["The parameters are for atoms at rest. Velocities are for the γ ray of 23.87 keV. The splitting has the sign of eQVzz, for the excited level's tabulated quadrupole moment Q of −132 mb (Stone, IAEA, INDC(NDS)-0833, 2021).", "The hyperfine field rests on the calculated magnetic order, leaves out its orbital and dipolar parts, and isn't given as a value. At Sb in Pd₂MnSb it was 15% too large (Phys. Rev. C 13, OSTI 7362589).", "The isomer shift is against CaSnO₃ or SnO₂, from the density at the nucleus by a straight line that is fitted to the measured shifts of 27 sites. How well it ranks similar crystals hasn't been tested.", "Spin–orbit coupling is left out, which can move the gradients at and beside Sn. In our tests it moved some heavy elements' by next to nothing, and Bi's in Bi₂Se₃ by over half.", "The gradients are those of the magnetic state, whose order, uneven filling of the orbitals or slight distortion can give a site a gradient or an asymmetry that the structure's symmetry forbids.", "The remaining notes are on the crystal's structure and ground state.", "r²SCAN can choose the wrong magnetic order, or give one to a crystal that really has none."], "caution": "The crystal's structure or ground state is in some doubt; see the notes after the results.", "structure": {"cell": {"a": 4.622, "b": 4.905, "c": 6.322, "alpha": 69.49, "beta": 89.71, "gamma": 89.99}, "sites": [["Ni", "2i", 0.2492, 0.2668, 0.4615], ["Sn", "2i", 0.2876, 0.787, 0.9062], ["O", "2i", 0.2675, 0.3668, 0.1292], ["S", "2i", 0.2475, 0.7322, 0.5038]], "relaxed_in": "r²SCAN", "starting_structure": "a calculated one from the Open Quantum Materials Database"}, "values": {"sites": {"Sn": {"isomer_shift_mm_per_s": 2.73, "quadrupole_splitting_mm_per_s": 2.37, "Vzz_1e21_V_per_m2": -28.0, "asymmetry": 0.38, "Vzz_axis": "at 24° to its shortest bond (to O)", "contact_hyperfine_field_T": null}}}, "ground_state": {"method": "r²SCAN", "program": "dft", "energy_above_hull_meV_per_atom": 248, "magnetic_order": "antiferromagnetic"}, "notes_on_the_results": {"notes": ["At Sn the calculation gives a contact hyperfine field of size 30.3 T.", "By Löwdin's projections, Sn's valence shell holds 1.60 s and 1.68 p electrons, of which the p orbital along the axis of Vzz holds 0.70 electrons, and the two across it 0.49 each on average. These counts move charge from anions to cations, so they compare only between sites with like neighbours, and to about 0.03 electron. In our tests such counts followed large changes of a gradient, but not always those of about 10%. In a few test crystals an s electron was worth about +3.6 mm/s of shift, and a p electron −0.4.", "The remaining notes are on the crystal's structure and ground state.", "The crystal's relaxation began in space group P4/nmm with 8 atoms in the primitive cell, and didn't keep that symmetry.", "Against the structure on which the magnetic orders were first compared, the lowest one's relaxation strains the crystal by up to 28.0% and shifts atoms by up to 0.33 Å.", "Without a U, the gap in r²SCAN of a compound with moments on an open d shell can be several times too narrow."]}, "run_times": {"this_property": ["r²SCAN single point with electric field gradients (16 atoms, 160 k-points, spin-polarised): 36 s on 16 vCPUs (AMD EPYC).", "r²SCAN single point (16 atoms, 160 k-points, spin-polarised): 41 s on 16 vCPUs (AMD EPYC).", "Together these used 21 vCPU-minutes."]}}